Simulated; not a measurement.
{"material": "amorphous Si₅₂B₄₈ oxynitride with 21% N", "nominal_atomic_percent": {"B": 18.51, "N": 12.9, "O": 48.53, "Si": 20.06}, "how_its_cells_were_made": "The learned potential PET-MAD-S 1.6 cooled 6 melts of about 101 atoms (starting temperature 4000 to 4400 K) at 110 to 120 K/ps, with its pressure corrected to DFT's, to 45% of their starting temperature, and then to 300 K in a few ps. VASP, in r²SCAN+rVV10 without spin, then relaxed each glass's atoms and volume at 0 K. Springs kept the hot anions from pairing. So fast a quench leaves more disorder than a real glass has, and the composition may really crystallise or unmix.", "caution": "Some of these results are doubtful; see the notes after them.", "cell": "Number 5 of 6. One cell's values scatter about the glass's.", "atoms_in_the_cell": {"B": 19, "N": 13, "O": 49, "Si": 20}, "structure": {"method": "A learned potential's quench, last relaxed in r²SCAN+rVV10 by our DFT code.", "cubic_cell_side_angstrom": 11.133, "positions_angstrom": {"B": [[5.37, 4.16, 10.25], [9.4, 9.06, 4.67], [8.46, 4.54, 4.74], [2.06, 0.89, 1.15], [6.59, 6.12, 9.33], [3.45, 9.71, 8.74], [5.23, 2.52, 3.75], [9.94, 5.98, 0.41], [8.37, 10.98, 5.44], [7.66, 1.65, 1.53], [4.04, 2.37, 6.04], [10.23, 3.72, 10.98], [1.04, 10.47, 6.88], [0.0, 7.41, 5.23], [4.76, 3.6, 1.58], [1.98, 9.88, 1.83], [5.11, 2.24, 8.55], [8.3, 8.91, 6.96], [7.12, 0.75, 3.54]], "N": [[1.71, 0.54, 6.8], [6.15, 7.53, 9.19], [10.02, 4.66, 0.97], [4.7, 3.49, 2.86], [9.2, 3.47, 9.97], [2.74, 10.91, 1.7], [7.55, 5.52, 8.4], [10.42, 7.23, 0.98], [5.92, 7.02, 6.51], [8.02, 0.54, 2.43], [4.23, 1.93, 7.42], [2.63, 2.74, 5.69], [8.63, 9.59, 5.76]], "O": [[1.73, 2.0, 1.93], [6.13, 1.62, 3.2], [0.34, 3.18, 10.88], [1.14, 8.91, 1.96], [5.02, 2.39, 5.12], [4.62, 9.38, 8.09], [9.49, 9.85, 0.93], [1.79, 7.25, 11.11], [2.59, 8.78, 9.22], [4.04, 4.89, 6.08], [3.71, 6.96, 4.55], [0.87, 1.12, 4.26], [9.49, 6.05, 10.24], [8.84, 2.43, 7.6], [0.84, 6.84, 8.7], [6.56, 10.14, 10.3], [2.04, 2.27, 8.93], [8.74, 4.87, 3.44], [3.16, 11.02, 8.93], [4.75, 3.68, 0.27], [8.54, 7.56, 7.05], [0.44, 9.4, 6.93], [7.9, 5.43, 5.59], [6.0, 5.36, 10.32], [7.23, 0.21, 4.78], [9.98, 7.84, 4.66], [8.68, 3.25, 5.13], [10.61, 3.03, 3.04], [10.75, 1.34, 9.2], [1.56, 0.85, 11.01], [10.22, 4.96, 8.0], [5.21, 3.52, 9.06], [0.01, 8.92, 10.13], [1.21, 7.71, 4.65], [3.67, 7.14, 7.32], [10.7, 0.6, 2.07], [1.84, 5.12, 4.62], [8.51, 8.36, 10.28], [6.81, 1.44, 0.47], [11.05, 6.51, 6.22], [9.59, 9.86, 3.58], [11.08, 2.63, 6.16], [8.25, 2.87, 1.71], [7.68, 9.54, 8.02], [1.82, 6.48, 2.45], [8.29, 0.84, 9.6], [1.63, 4.81, 7.23], [9.35, 0.76, 5.71], [5.71, 1.22, 9.21]], "Si": [[9.87, 8.61, 11.12], [0.4, 5.8, 7.56], [4.38, 6.47, 5.98], [0.98, 7.36, 1.38], [1.29, 7.98, 9.73], [6.82, 0.61, 10.21], [0.42, 1.74, 2.83], [7.49, 6.35, 6.84], [9.4, 3.86, 2.33], [0.89, 1.91, 10.02], [9.44, 10.75, 2.27], [2.49, 4.4, 5.92], [9.49, 2.3, 6.13], [1.25, 1.77, 5.68], [2.81, 1.16, 8.02], [7.23, 8.9, 9.47], [5.08, 7.82, 7.86], [9.03, 4.97, 9.1], [9.27, 2.0, 9.09], [2.19, 6.58, 4.03]]}}, "density": {"method": "The volume that VASP's r²SCAN+rVV10 gave after the learned potential's quench.", "known_error": "It was 4% from the measured density (root mean square) in 45 oxide glasses and dense films.", "g_per_cm3": 2.09}, "thermal_conductivity": {"method": "Calculated by the harmonic theory of Allen and Feldman, in r²SCAN+rVV10 without spin, by our plane-wave PAW DFT code. That relaxed the cell's atoms again at its volume, to 0.003 eV/Å, and found its force constants by perturbation theory, at 500 eV and Γ. They were interpolated to 4×4×4 wavevectors, with the long-ranged forces of the Born charges. A mode's diffusivity sums its couplings to the others by the heat flux, and we gave that sum's delta function a Gaussian's standard deviation of 1.8 meV, which is four spacings of the lower half of the modes. The modes have Bose–Einstein statistics, and the structure is frozen at every temperature. Anharmonicity, the long free paths of sound waves, any electrons' heat and a film's interfaces are left out.", "known_error": "It usually reads low, and it failed its check on films. For about 55 bulk oxide glasses at room temperature, it gave a median 0.8 of the measured value, and 0.65 to 1.1 for eight in ten. About a quarter of those were measured as diffusivities, which we multiplied by our own heat capacities. For 19 oxide and nitride films the median was 0.8 too, but that range was 0.5 to 1.6, and it predicted the changes between one laboratory's films no better than assuming none. In–Zn and In–Ga–Zn oxides read 0.45 to 0.75, and no oxide of Hf or Zr could be checked. Other temperatures are nearly unchecked, and the cold values can be much lower still, as Si₃N₄'s was at 100 K.", "at_300_k_w_per_m_k": 0.762, "along_x_y_and_z_at_300_k_w_per_m_k": [0.615, 0.74, 0.931], "by_temperature_w_per_m_k": {"100 K": 0.347, "150 K": 0.494, "200 K": 0.605, "250 K": 0.693, "300 K": 0.762, "400 K": 0.865, "500 K": 0.935, "600 K": 0.983}}, "dielectric_response": {"method": "Perturbation theory in r²SCAN+rVV10 by our DFT code, on a shifted 2×2×2 mesh, with the ions' part from the harmonic modes at Γ. One soft mode can dominate that part in a cell.", "known_error": "These weren't themselves checked against measurements. In 356 oxide cells both constants were a median 2% above those of a method in VASP, whose static constant erred by about 25% against measured oxides. That one was 1.6 to 1.8 times too high for five of nine films with much La or Zr, and only 0.4 to 0.6 of the four highest measured constants, those of Nb₂O₅, SrTa₂O₆, LaLuO₃ and a bismuth borate.", "electronic_dielectric_constant": 2.35, "static_dielectric_constant": 4.02, "mean_born_charges_e": {"B": 2.15, "N": -1.88, "O": -1.65, "Si": 3.21}}, "notes_on_the_results": {"caution": ["In this cell, as last relaxed in r²SCAN+rVV10 by our DFT code, boron has only two neighbours within 2 Å at 3 of 19 sites. The learned potential's fast quench often leaves such atoms, which a real glass needn't have. In r²SCAN+rVV10, cells with them typically have a harmonic mode at 1,800 to 2,100 cm⁻¹, which cells without them lack."]}, "run_times": ["r²SCAN+rVV10 relaxation, perturbation theory with a field and Allen–Feldman sums in our DFT code (101 atoms): 437 s on 16 vCPUs (AMD EPYC)."]}